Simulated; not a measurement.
{"formula": "Li4Y3NpTe8", "space_group": "R-3m", "property": "Mössbauer parameters", "of": {"nucleus": "237Np"}, "method": {"name": "r²SCAN+rVV10", "program": "dft", "known_error": "In our tests its isomer shifts missed 6 measured ones by 6 mm/s on average, of a range of 92."}, "notes": ["The parameters are for atoms at rest. They are calculated with harder PAW data than usual. Velocities are for the γ ray of 59.54 keV. The coupling is eQVzz, for the ground level's tabulated quadrupole moment Q of +3886 mb (Stone, IAEA, INDC(NDS)-0833, 2021).", "The isomer shift is against NpAl₂, from the density at the nucleus by a straight line that is fitted to the measured shifts of 6 sites. So few sites, of which only one is in a metal, make the known error itself unsure. The one of Np(VI) was missed by 16 mm/s when it was left out of the fit. We haven't compared this nucleus's calculated couplings with measured ones.", "Spin–orbit coupling is left out, which can move the gradients at and beside Np and Te. In our tests it moved some heavy elements' by next to nothing, and Bi's in Bi₂Se₃ by over half.", "The gradients are those of the magnetic state, whose order, uneven filling of the orbitals or slight distortion can give a site a gradient or an asymmetry that the structure's symmetry forbids.", "The remaining notes are on the crystal's structure and ground state.", "A partly filled 5f shell has several states in r²SCAN, and a calculation can end in one that is up to 0.1 eV per atom above the lowest, with another gap and another ranking of the magnetic orders.", "The ground state's moments on neptunium are the spins alone, without the orbital moments that spin–orbit coupling brings. The real moments on neptunium, and their order, may be quite different, or they may vanish.", "With moments on an open 5f shell, the gap in r²SCAN+rVV10 was typically one to two thirds of HSE06's in our tests, both without spin–orbit coupling, which may narrow them.", "With spin–orbit coupling a gap in r²SCAN+rVV10 is usually too narrow, so it needn't be nearer the real one than the gap without.", "r²SCAN+rVV10 can choose the wrong magnetic order, or give one to a crystal that really has none."], "caution": "The crystal's structure or ground state is in some doubt; see the notes after the results.", "structure": {"cell": {"a": 8.71, "c": 21.026}, "sites": [["Li", "3a", 0, 0, 0], ["Li", "9e", 0.5, 0, 0], ["Y", "9d", 0.5, 0, 0.5], ["Np", "3b", 0, 0, 0.5], ["Te", "6c", 0, 0, 0.2516], ["Te", "18h", 0.1637, 0.8363, 0.0809]], "relaxed_in": "r²SCAN+rVV10", "starting_structure": "a calculated one from the Alexandria database"}, "values": {"sites": {"Np": {"isomer_shift_mm_per_s": 22, "quadrupole_coupling_mm_per_s": null}}}, "ground_state": {"method": "r²SCAN+rVV10", "program": "dft", "energy_above_hull_meV_per_atom": 2, "magnetic_order": "ferromagnetic", "kind_of_order_is_decided_in_this_method": false}, "notes_on_the_results": {"notes": ["At Np the calculation gives a quadrupole coupling eQVzz of +5.66 mm/s, from Vzz = +2.89 along c and η = 0, with Vzz in 10²¹ V/m².", "No quadrupole coupling is given as a value, since the f shell may be partly filled, and this calculation can't be relied on for which of its orbitals are filled.", "No hyperfine field is given, since at Np it usually comes mostly from the 5f electrons' orbital moment, which needs spin–orbit coupling.", "The remaining notes are on the crystal's structure and ground state.", "The magnetic order is undecided, since the states that were compared may fill their orbitals differently."]}, "run_times": {"this_property": ["r²SCAN+rVV10 single point with electric field gradients (16 atoms, 128 k-points, spin-polarised, 800 eV cutoff): 2.5 min on 16 vCPUs (Intel Xeon)."]}}